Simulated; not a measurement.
{"series": "cyclo[C(CH2CH3)CH2CH2CH2CHCH]*, on the clean faces of conductors", "what_changes": "the face", "about": "These values are gathered from the members' own records, and the series may have further members that aren't given here. A pair of members is compared in the methods that have both. The methods disagree on it if two put it in opposite orders, each by more than any stated margin, and it's otherwise too close to tell if one is within that margin. Signs are counted likewise. A percentage is null where the mean size is within the margin. Agreement between methods doesn't show that they're right.", "quantities": [{"quantity": "the energy of 8 CH4(g) → cyclo[C(CH2CH3)CH2CH2CH2CHCH]* + 9.5 H2(g), in eV", "methods_and_checks": ["Plane-wave PAW DFT. rev-vdW-DF2 made the structures and vibrations, from starts that learned potentials proposed, and r²SCAN+rVV10, optB88-vdW and RPBE are single points on those structures. optB88-vdW is close kin to rev-vdW-DF2, so their agreement shows little, and RPBE has no dispersion, so it binds large fragments too weakly. A star marks what is adsorbed. Each fragment is alone in its cell on a clean face, where a film that grows is crowded and rough. Energies are electronic, with no zero-point energy unless they say so. Against 9 binding energies of H, O and small molecules on Ru, Rh and Ir, derived from measurements, the mean absolute error was 0.33 eV (29% of the mean size) in rev-vdW-DF2, 0.49 (43%) in r²SCAN+rVV10, 0.33 (29%) in optB88-vdW and 0.29 (25%) in RPBE. In rev-vdW-DF2, all of them were too strong. RPBE's error is mostly that of NH₃ and two alkanes, which it binds too weakly or not at all. In rev-vdW-DF2, 7 differences between them of over 0.2 eV (0.61 on average) were 25% off, and 100% had the right sign. So rev-vdW-DF2 missed our pass mark (0.2 eV and 25%, with differences under 50% off and 85% right in sign). Trends between faces are barely tested. No measured case had a halogen, a precursor or a large ligand, or was on Mo or a compound."], "members": [{"member": "Mo(110)", "rev-vdW-DF2": 4.89, "r²SCAN+rVV10": 5.49, "optB88-vdW": 5.02, "RPBE": 7.96}, {"member": "Mo(111)", "rev-vdW-DF2": 4.98, "r²SCAN+rVV10": 5.57, "optB88-vdW": 5.02, "RPBE": 7.87}, {"member": "Mo(321)", "rev-vdW-DF2": 4.35, "r²SCAN+rVV10": 4.9, "optB88-vdW": 4.37, "RPBE": 7.01}, {"member": "Ru(0001)", "rev-vdW-DF2": 4.76, "r²SCAN+rVV10": 5.26, "optB88-vdW": 4.85, "RPBE": 8.04}, {"member": "Ru(10-11)", "rev-vdW-DF2": 4.67, "r²SCAN+rVV10": 5.18, "optB88-vdW": 4.81, "RPBE": 7.75}, {"member": "Ru(10-15)", "rev-vdW-DF2": 4.19, "r²SCAN+rVV10": 4.67, "optB88-vdW": 4.2, "RPBE": 7.12}], "agreement": {"margin": 0.05, "all methods but RPBE": {"on_each_member's_sign": {"agree": 6, "disagree": 0}, "on_each_pair's_order": {"agree": 13, "disagree": 0, "too_close_to_tell": 2}}, "all methods": {"on_each_member's_sign": {"agree": 6, "disagree": 0}, "on_each_pair's_order": {"agree": 10, "disagree": 4, "too_close_to_tell": 1}}, "r²SCAN+rVV10 against rev-vdW-DF2": {"on_each_member's_sign": {"agree": 6, "disagree": 0}, "on_each_pair's_order": {"agree": 15, "disagree": 0}, "mean_difference": 0.538, "mean_absolute_difference_as_percent_of_the_mean_size": 11.6, "mean_absolute_difference_in_changes_between_members_as_percent_of_their_mean_size": 16.1}, "optB88-vdW against rev-vdW-DF2": {"on_each_member's_sign": {"agree": 6, "disagree": 0}, "on_each_pair's_order": {"agree": 13, "disagree": 0, "too_close_to_tell": 2}, "mean_difference": 0.0717, "mean_absolute_difference_as_percent_of_the_mean_size": 1.5, "mean_absolute_difference_in_changes_between_members_as_percent_of_their_mean_size": 18.2}, "RPBE against rev-vdW-DF2": {"on_each_member's_sign": {"agree": 6, "disagree": 0}, "on_each_pair's_order": {"agree": 11, "disagree": 4}, "mean_difference": 2.98, "mean_absolute_difference_as_percent_of_the_mean_size": 64.3, "mean_absolute_difference_in_changes_between_members_as_percent_of_their_mean_size": 67.3}}}]}